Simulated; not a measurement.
{"formula": "Al2O3", "space_group": "R-3c", "property": "relaxed structure and ground state", "method": {"name": "r²SCAN+D3", "program": "dft", "in_general": "The crystal is relaxed with density functional theory in a plane-wave PAW code, using r²SCAN+D3, with spin. That is r²SCAN, a meta-GGA functional, with the D3(BJ) correction for dispersion forces. DFT starts from a learned potential's guess (PET-MAD or PET-OMat) where that lies near the starting structure, and from the starting structure too where the guess goes far. A few collinear magnetic orders are tried wherever a moment survives, and the relaxation keeps the starting symmetry unless such an order lowers it. All this is at 0 K, for perfectly ordered crystals, without zero-point energy, spin–orbit coupling or a Hubbard U. D3 adds an attraction between pairs of atoms, whose strength goes by their elements and their numbers of neighbours. It is used with Becke–Johnson damping and without its three-body term. D4 has one, but its pair terms differ too, since they depend on charges and have other fitted numbers. In the binding between layers, chains or molecules, that difference outweighed the triples in about half of 38 crystals that we compared. For some elements the pairs' strength can change abruptly with the number of neighbours, which put steps of up to 75 meV per atom in the energies of their measured crystals as we scaled the cells. Such steps turned up with Cr, Mn, Fe, Co, Ni, Ge, Mo, Tc, Ru, Pd, In, Sn, W, Re, Tl and Pb, though seldom with some of them."}, "values": {"volume_Å3_per_atom": 8.43, "density_g_per_cm3": 4.02, "formation_energy_eV_per_atom": -3.354, "band_gap_eV": 7.24, "least_direct_gap_eV": 7.24, "magnetic_order": "none"}, "structure": {"cell": {"a": 4.746, "c": 12.957}, "sites": [["Al", "12c", 0, 0, 0.1481], ["O", "18e", 0.3064, 0, 0.25]], "relaxed_in": "r²SCAN+D3", "starting_structure": "a measured one from the Crystallography Open Database", "before_relaxation": {"space_group": "R-3c", "cell": {"a": 4.758, "c": 12.99}, "sites": [["Al", "12c", 0, 0, 0.1477], ["O", "18e", 0.3062, 0, 0.25]]}}, "measured": ["Measured at 298 K: a = 4.758 Å and c = 12.990 Å (Schreyer et al., Journal of Applied Crystallography, 2014; COD 2300448). The relaxed volume is 0.8% smaller. In the measured cell, the relaxed fractional coordinates put every atom within 0.01 Å of its measured place."], "notes_on_the_results": {"notes": ["Relaxed Al₂O₃: space group R-3c, 10 atoms in the primitive cell, 8.43 Å³ per atom, 4.02 g/cm³", "Neighbours: Al has 6 O (3 at 1.85 and 3 at 1.96 Å) [AlO₆ octahedron, angles 80 to 101°]. O has 4 Al (2 at 1.85 and 2 at 1.96 Å). The shortest Al–Al distance is 2.64 Å.", "Formation energy: −3.354 eV per atom, from fcc Al (space group Fm-3m) and O₂ molecules.", "Magnetism: no moments survive from a start with parallel spins.", "Band gap (r²SCAN+D3): 7.24 eV, direct, at Γ."]}, "run_times": {"this_calculation": ["r²SCAN+D3 single point, 2 runs (10 atoms): 4 s (448 k-points) and 17 s (100 k-points, spin-polarised) on 4 vCPUs (Intel Xeon).", "r²SCAN+D3 relaxation (10 atoms, 100 k-points, 8 steps): 10 s on 4 vCPUs (Intel Xeon).", "r²SCAN+D3 single point with band energies, 2 runs (10 atoms, 100 k-points): 2 s (bands at 3 k-points) and 5 s (bands at 101 k-points) on 4 vCPUs (Intel Xeon).", "s-dftd3, D3 dispersion energies at several volumes (10 atoms): 1 s on 4 vCPUs (AMD EPYC).", "Together these used 2.6 vCPU-minutes."]}}